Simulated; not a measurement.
{"material": "amorphous SiO₂/largely crystalline HfO₂ with an oxide layer of 75% Zr and 25% Pb", "family": "dipole layers between amorphous silica and largely crystalline hafnia", "design": {"dopant": "Zr", "codopant": "Pb", "share": 25}, "added_cations_1e14_per_cm2": {"Pb": 1.81, "Zr": 5.44}, "method": "Learned potentials made this structure. NEP89 quenched the two films, and PET-MAD relaxed them, and then, with every mass set to 25 u, melted the middle of the stack at 5000 K, held it at 3200 K for 4.5 ps, cooled it to 1400 K in 9 ps and then to 100 K, and relaxed it. r²SCAN at 500 eV (PAW, Γ point, dipole correction) then relaxed it for up to 12 steps, towards 0.12 eV/Å. Atoms tagged 0 stayed where the potentials put them, and those tagged 2 moved as one body. The undoped stacks' and crystalline oxides' values were calculated beforehand in the DFT code, with the same PAW files. A threshold shift is the vacuum step of a blank, which is the same stack with a layer of HfO₂, less this stack's.", "check_against_measurements": "This method missed its check: for six elements, differences between mean shifts were 0.32 V off, where 0.25 was allowed and predicting no change gives 0.44. That supports a large change's direction, and not its size. The other quantities are unchecked. No measured shift was compared for Pb. No measured shift was compared for Zr.", "limits": "There is no silicon channel, gate metal or fixed charge, and the layer was put at the interface by hand. The potentials have no explicit long-range electrostatics. PET-MAD's energies favour large dipoles more than r²SCAN's do, so it probably exaggerates differences between layers. The slab's free faces can set its gap. The melt's height is fixed by an assumed volume for each oxide, which the added thickness mostly repeats.", "note": "This is one small glass. Its step scatters from glass to glass by 0.6 to 1.2 V, depending on the layer, so only the mean of many is a prediction. A state's shares are as the DFT code divides it among the atoms, and another division would give other shares.", "zero_of_the_shifts": "The blank only adds HfO₂ to HfO₂, which should shift nothing, yet its vacuum step lies 0.26 ± 0.05 V from that of the stack with no layer, for an unknown cause. So the zero of these shifts is unsure by about that much, and those from the blank were mostly more negative than the measured ones. This layer's mean shift is negative from the blank and positive from the stack with no layer, so the calculation doesn't show which way it moves a threshold.", "threshold_shift_of_all_cells_V": {"mean": -0.246, "standard_error": 0.059, "cells": 128, "mean_from_the_stack_with_no_layer": 0.019}, "r2SCAN": {"vacuum_step_hafnia_less_silica_eV": -2.58, "slab_gap_eV": 2.845, "highest_filled_state_shares": {"Si": 0.05, "O": 0.95, "Hf": 0.0, "Zr": 0.0, "Pb": 0.0}, "lowest_empty_state_shares": {"Si": 0.0, "O": 0.36, "Hf": 0.16, "Zr": 0.31, "Pb": 0.16}, "threshold_shift_V": 0.886, "largest_force_left_eV_per_angstrom": 0.054, "dopants": {"Pb": {"effective_coordination_number": 3.27, "oxygen_bond_angstrom": 2.355, "share_of_its_oxygens_on_Si": 0.5, "share_of_its_oxygens_on_Hf": 0.33}, "Zr": {"effective_coordination_number": 6.0, "oxygen_bond_angstrom": 2.136, "share_of_its_oxygens_on_Si": 0.32, "share_of_its_oxygens_on_Hf": 0.56}}, "Si_O_Si_bridges": 43, "oxygens_on_one_Si": 11, "O_O_bonds": 0}, "structure_from_the_learned_potentials": {"cell_angstrom": [10.5, 10.5, 29.0], "elements": "Si O O O O O Si O O O O O Si Si O Si O O O Si O O O Si O Si Si Si O O Si Si O Si Si Si O O O Si Si O Si O O Si O O O O O Si O Si O O O O Si O Si O Si O O O O O O O O O O O O O O O Hf Hf O O O O O Hf Hf Hf Hf O O O O O O O Hf O Hf Hf O Hf O Hf Hf O O O O O Hf O O O O O O Hf O O O Hf O O Hf Hf O Hf O O Hf O Hf Hf O Hf O O O O O O Hf Hf O O Zr Zr O O O O O Zr Zr O O Pb O O Zr O Zr O O Pb", "tags": "1101111100111111100001001000011101100010000010000010101010100010111001111112221212212121112122112122222122211121121221121211111222122122111222111111111111111111111111", "positions_angstrom": [[0.458, 2.7, 11.17], [8.25, 5.514, 9.312], [5.498, 1.942, 7.699], [4.939, 6.567, 10.994], [9.094, 7.292, 18.014], [3.542, 8.259, 9.631], [2.543, 7.04, 9.244], [3.812, 1.065, 12.162], [8.62, 5.064, 6.599], [3.021, 6.167, 7.905], [9.939, 7.792, 14.077], [6.53, 0.906, 11.979], [4.942, 8.144, 10.475], [5.571, 3.6, 15.827], [10.197, 4.11, 10.725], [3.933, 5.183, 14.202], [0.983, 5.927, 16.92], [2.45, 4.68, 5.696], [6.457, 4.384, 7.928], [3.416, 8.642, 6.16], [3.221, 0.674, 7.339], [7.611, 3.262, 10.765], [1.993, 8.897, 6.956], [6.089, 3.212, 6.877], [1.588, 2.645, 14.317], [8.752, 9.887, 7.221], [2.376, 6.126, 6.39], [6.188, 8.374, 7.711], [5.011, 3.895, 5.873], [3.885, 1.572, 9.785], [3.748, 5.418, 11.158], [5.111, 0.174, 12.483], [9.232, 0.253, 5.922], [6.697, 2.556, 11.964], [0.178, 1.939, 14.059], [0.744, 7.982, 7.483], [3.233, 3.182, 7.692], [9.786, 8.64, 7.394], [1.042, 7.616, 9.02], [7.53, 5.58, 7.715], [8.826, 3.444, 6.5], [0.48, 1.343, 7.539], [0.002, 1.269, 5.98], [3.533, 9.895, 5.13], [2.401, 6.141, 10.559], [3.462, 3.5, 6.092], [7.404, 2.807, 6.029], [4.726, 8.61, 7.093], [8.807, 0.345, 8.54], [3.287, 2.171, 5.186], [1.453, 7.501, 19.057], [3.953, 1.818, 8.241], [2.031, 2.724, 11.397], [2.821, 0.724, 5.733], [3.804, 4.051, 10.362], [9.991, 2.781, 5.573], [5.227, 10.453, 14.12], [9.069, 2.975, 8.042], [8.575, 4.589, 10.679], [6.768, 6.92, 7.293], [9.789, 1.638, 8.6], [0.836, 6.633, 6.552], [3.726, 2.486, 11.167], [7.237, 9.408, 7.047], [5.088, 9.198, 11.7], [10.473, 1.669, 10.03], [5.095, 4.067, 14.347], [3.229, 7.18, 5.479], [1.272, 0.677, 5.219], [5.186, 3.051, 11.877], [7.475, 3.006, 13.311], [6.099, 8.424, 9.341], [8.935, 5.402, 20.205], [6.467, 7.083, 17.868], [3.701, 8.924, 20.033], [10.057, 5.39, 23.821], [2.0, 5.396, 23.86], [7.568, 3.648, 22.052], [2.312, 1.961, 18.474], [0.852, 0.14, 23.441], [8.77, 3.613, 18.198], [10.095, 3.64, 21.864], [2.002, 8.889, 23.86], [6.344, 8.88, 16.122], [4.802, 5.402, 23.802], [10.198, 0.276, 19.832], [3.433, 8.894, 22.326], [10.172, 3.718, 19.687], [2.244, 5.473, 18.551], [1.228, 10.306, 18.64], [4.804, 1.901, 23.804], [9.134, 0.4, 18.06], [10.094, 7.142, 21.864], [4.843, 7.146, 21.844], [8.88, 1.887, 20.2], [5.402, 5.086, 16.65], [8.685, 5.398, 22.348], [0.911, 5.295, 19.999], [8.685, 1.898, 22.348], [0.853, 7.142, 23.443], [7.57, 7.15, 22.053], [6.093, 0.15, 23.436], [4.802, 8.899, 23.8], [2.606, 8.865, 18.086], [0.854, 3.641, 23.443], [2.314, 0.142, 22.042], [4.842, 3.645, 21.847], [3.669, 1.828, 20.18], [4.585, 6.647, 14.496], [3.699, 5.482, 20.196], [6.095, 3.649, 23.435], [9.726, 2.867, 15.081], [6.273, 8.92, 19.565], [7.242, 5.399, 23.865], [1.061, 3.711, 18.005], [2.317, 3.645, 22.045], [10.058, 8.898, 23.82], [0.136, 10.442, 16.596], [2.807, 4.853, 15.324], [2.004, 1.891, 23.86], [6.222, 1.758, 20.031], [6.095, 7.149, 23.432], [8.274, 5.886, 15.915], [0.889, 2.004, 19.91], [5.157, 7.08, 19.693], [7.587, 1.905, 18.56], [3.797, 8.956, 16.358], [3.434, 1.894, 22.328], [7.245, 1.901, 23.87], [7.567, 0.151, 22.054], [4.969, 3.631, 19.73], [7.242, 8.901, 23.866], [3.433, 5.397, 22.328], [5.042, 0.112, 19.69], [2.314, 7.145, 22.041], [8.685, 8.9, 22.346], [9.27, 8.933, 20.158], [7.217, 3.59, 15.903], [3.774, 0.315, 18.04], [4.841, 0.148, 21.847], [10.062, 1.891, 23.816], [10.093, 0.138, 21.861], [10.121, 7.038, 19.761], [5.05, 0.107, 16.099], [6.238, 3.321, 18.159], [4.936, 2.139, 16.113], [1.101, 3.94, 15.81], [8.454, 4.331, 14.376], [10.404, 0.407, 14.58], [3.81, 7.0, 18.046], [6.188, 5.342, 19.63], [3.321, 5.224, 12.721], [3.466, 3.692, 18.368], [7.588, 8.851, 17.775], [7.295, 5.088, 17.668], [10.435, 5.25, 14.594], [8.574, 5.348, 12.193], [0.222, 6.298, 12.502], [10.214, 2.129, 12.527], [6.469, 0.323, 17.758], [5.015, 7.277, 16.284], [8.973, 9.123, 16.177], [10.06, 7.067, 16.003], [1.352, 1.56, 16.72], [1.078, 8.72, 16.596], [8.545, 9.489, 13.944]]}, "structure_after_r2SCAN": {"cell_angstrom": [10.5, 10.5, 29.0], "elements": "Si O O O O O Si O O O O O Si Si O Si O O O Si O O O Si O Si Si Si O O Si Si O Si Si Si O O O Si Si O Si O O Si O O O O O Si O Si O O O O Si O Si O Si O O O O O O O O O O O O O O O Hf Hf O O O O O Hf Hf Hf Hf O O O O O O O Hf O Hf Hf O Hf O Hf Hf O O O O O Hf O O O O O O Hf O O O Hf O O Hf Hf O Hf O O Hf O Hf Hf O Hf O O O O O O Hf Hf O O Zr Zr O O O O O Zr Zr O O Pb O O Zr O Zr O O Pb", "tags": "1101111100111111100001001000011101100010000010000010101010100010111001111112221212212121112122112122222122211121121221121211111222122122111222111111111111111111111111", "positions_angstrom": [[0.49, 2.818, 11.063], [8.251, 5.576, 9.277], [5.498, 1.942, 7.699], [4.945, 6.62, 10.985], [9.172, 7.502, 17.8], [3.529, 8.282, 9.617], [2.546, 7.056, 9.219], [3.814, 1.141, 12.138], [8.62, 5.064, 6.599], [3.021, 6.167, 7.905], [10.003, 7.997, 13.868], [6.556, 0.966, 11.825], [4.933, 8.187, 10.447], [5.675, 3.815, 15.686], [10.233, 4.204, 10.564], [3.993, 5.349, 14.108], [1.027, 6.146, 16.729], [2.45, 4.68, 5.696], [6.457, 4.384, 7.928], [3.416, 8.642, 6.16], [3.221, 0.674, 7.339], [7.643, 3.313, 10.695], [1.993, 8.897, 6.956], [6.089, 3.212, 6.877], [1.68, 2.855, 14.161], [8.752, 9.887, 7.221], [2.376, 6.126, 6.39], [6.188, 8.374, 7.711], [5.011, 3.895, 5.873], [3.917, 1.589, 9.786], [3.771, 5.456, 11.113], [5.14, 0.262, 12.373], [9.232, 0.253, 5.922], [6.732, 2.615, 11.894], [0.27, 2.142, 13.935], [0.744, 7.982, 7.483], [3.233, 3.182, 7.692], [9.786, 8.64, 7.394], [1.039, 7.622, 9.022], [7.53, 5.58, 7.715], [8.826, 3.444, 6.5], [0.48, 1.343, 7.539], [0.002, 1.269, 5.98], [3.533, 9.895, 5.13], [2.41, 6.151, 10.529], [3.462, 3.5, 6.092], [7.404, 2.807, 6.029], [4.726, 8.61, 7.093], [8.807, 0.345, 8.54], [3.287, 2.171, 5.186], [1.552, 7.716, 18.855], [3.953, 1.818, 8.241], [2.058, 2.805, 11.302], [2.821, 0.724, 5.733], [3.879, 4.098, 10.315], [9.991, 2.781, 5.573], [5.337, 10.591, 13.995], [9.069, 2.975, 8.042], [8.606, 4.631, 10.595], [6.768, 6.92, 7.293], [9.789, 1.638, 8.6], [0.836, 6.633, 6.552], [3.756, 2.552, 11.127], [7.237, 9.408, 7.047], [5.072, 9.269, 11.646], [10.465, 1.696, 10.035], [5.226, 4.31, 14.208], [3.229, 7.18, 5.479], [1.272, 0.677, 5.219], [5.213, 3.097, 11.872], [7.527, 3.037, 13.242], [6.106, 8.447, 9.338], [9.031, 5.639, 19.987], [6.554, 7.318, 17.686], [3.795, 9.156, 19.826], [10.162, 5.626, 23.598], [2.105, 5.632, 23.637], [7.673, 3.884, 21.829], [2.408, 2.179, 18.27], [0.957, 0.376, 23.218], [8.861, 3.852, 18.0], [10.199, 3.876, 21.641], [2.106, 9.126, 23.637], [6.432, 9.099, 15.944], [4.906, 5.638, 23.579], [10.281, 0.511, 19.607], [3.537, 9.131, 22.103], [10.273, 3.946, 19.468], [2.335, 5.702, 18.323], [1.318, 10.51, 18.456], [4.908, 2.137, 23.581], [9.223, 0.643, 17.843], [10.199, 7.378, 21.641], [4.948, 7.383, 21.621], [8.966, 2.123, 19.986], [5.513, 5.327, 16.478], [8.79, 5.634, 22.125], [1.003, 5.522, 19.778], [8.789, 2.134, 22.125], [0.957, 7.379, 23.22], [7.675, 7.386, 21.83], [6.198, 0.386, 23.213], [4.906, 9.135, 23.577], [2.689, 9.082, 17.876], [0.958, 3.878, 23.22], [2.419, 0.378, 21.819], [4.946, 3.881, 21.624], [3.76, 2.054, 19.97], [4.571, 6.856, 14.328], [3.787, 5.722, 19.978], [6.199, 3.885, 23.212], [9.817, 3.034, 14.982], [6.358, 9.154, 19.37], [7.346, 5.636, 23.642], [1.15, 3.926, 17.806], [2.421, 3.881, 21.822], [10.162, 9.134, 23.597], [0.219, 10.638, 16.396], [2.927, 5.007, 15.282], [2.108, 2.127, 23.637], [6.32, 1.993, 19.826], [6.199, 7.386, 23.21], [8.34, 6.09, 15.688], [0.975, 2.227, 19.695], [5.248, 7.314, 19.473], [7.672, 2.145, 18.346], [3.885, 9.177, 16.17], [3.538, 2.13, 22.105], [7.349, 2.137, 23.647], [7.671, 0.387, 21.831], [5.059, 3.874, 19.515], [7.346, 9.137, 23.643], [3.537, 5.633, 22.105], [5.139, 0.348, 19.478], [2.418, 7.381, 21.818], [8.789, 9.136, 22.124], [9.352, 9.162, 19.934], [7.318, 3.781, 15.763], [3.861, 0.548, 17.842], [4.946, 0.384, 21.624], [10.166, 2.128, 23.594], [10.197, 0.374, 21.638], [10.216, 7.267, 19.536], [5.131, 0.325, 15.94], [6.321, 3.562, 17.964], [5.013, 2.362, 15.952], [1.163, 4.145, 15.643], [8.526, 4.462, 14.182], [10.515, 0.591, 14.396], [3.894, 7.22, 17.828], [6.275, 5.576, 19.438], [3.31, 5.271, 12.664], [3.554, 3.914, 18.174], [7.68, 9.07, 17.577], [7.402, 5.328, 17.476], [10.508, 5.433, 14.402], [8.613, 5.381, 12.109], [0.261, 6.48, 12.295], [10.219, 2.392, 12.45], [6.559, 0.553, 17.572], [5.106, 7.503, 16.078], [9.054, 9.34, 15.973], [10.113, 7.265, 15.78], [1.437, 1.753, 16.539], [1.164, 8.925, 16.399], [8.638, 9.725, 13.706]]}, "run_times": ["melt and quench of 2 cells with the learned potential PET-MAD, 64 runs (166 atoms): 2,293 to 5,320 s each on 4 vCPUs (AMD EPYC, Intel Xeon).", "r²SCAN relaxation, 128 runs (166 atoms): 128 to 1,080 s each on 16 vCPUs (AMD EPYC, Intel Xeon).", "HSE06 single point, 4 runs (166 atoms): 468 to 737 s each on 16 vCPUs (AMD EPYC, Intel Xeon)."]}